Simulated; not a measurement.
{"formula": "Li2CaGeBr6", "space_group": "C2/c", "property": "effective masses", "method": {"name": "r²SCAN+rVV10 without spin–orbit coupling or phonons, as the bare bands' conductivity masses, averaged over each edge's carriers at 300 K", "program": "The DFT code and BoltzTraP2 26.3.1", "known_error": "In our tests against HSE06 with spin–orbit coupling, r²SCAN's mean masses were 8% off for the electrons of 12 semiconductors and 13% off for the holes of nine, which were mostly too light."}, "notes": ["A carrier's mass is the harmonic mean over directions.", "The distance to the next band is the least at one k-point, among the states within 0.1 eV of the edge.", "Coordinates of k are in the reciprocal axes of the conventional cell.", "The remaining notes are on the crystal's structure and ground state.", "The gap of a halide in r²SCAN+rVV10 is typically 25 to 35% too narrow, by our tests."], "structure": {"cell": {"a": 12.943, "b": 12.384, "c": 7.241, "beta": 100.06}, "sites": [["Li", "8f", 0.1735, 0.0888, 0.3179], ["Ca", "4e", 0, 0.4078, 0.25], ["Ge", "4e", 0, 0.775, 0.25], ["Br", "8f", 0.1233, 0.2468, 0.1097], ["Br", "8f", 0.1248, 0.4196, 0.6203], ["Br", "8f", 0.1254, 0.084, 0.6398]], "relaxed_in": "r²SCAN+rVV10", "starting_structure": "a calculated one from the Alexandria database"}, "values": {"electron_mass_mₑ": 1.4, "electron_masses_by_direction_mₑ": {"at 2° from [10−1]": 0.52, "along b": 6.1, "at 25° from the normal to the ab plane": 9.0}, "electron_density_of_states_mass_mₑ": 5.2, "effective_density_of_conduction_states_at_300_K_per_cm3": 2.9e+20, "conduction_bottom_at": "zone-boundary point k = (0.5, 0.5, −0.5)", "distance_to_the_next_conduction_band_eV": 0.08, "hole_mass_mₑ": 2.9, "hole_masses_by_direction_mₑ": {"at 11° from [10−1]": 1.6, "along b": 4.5, "at 21° from [101]": 4.8}, "hole_density_of_states_mass_mₑ": 4.9, "effective_density_of_valence_states_at_300_K_per_cm3": 2.7e+20, "valence_top_at": "near k = (0.7, 0.01, −0.19)", "distance_to_the_next_valence_band_eV": 0.04}, "ground_state": {"method": "r²SCAN+rVV10", "program": "dft", "energy_above_hull_meV_per_atom": 28, "magnetic_order": "none"}, "run_times": {"this_property": ["r²SCAN+rVV10 single point with band energies, 6 runs (20 atoms, 24 k-points): from 12 s (bands at 34 k-points) to 50 s (bands at 320 k-points) on 16 vCPUs (Intel Xeon), summing to 3.5 min.", "r²SCAN+rVV10 single point with band energies (20 atoms, 24 k-points, bands at 2 k-points): 25 s on 4 vCPUs (Intel Xeon).", "BoltzTraP2, band interpolation and Boltzmann transport (20 atoms, 8 bands, 606 irreducible k-points): 18 s on 4 vCPUs (AMD EPYC).", "Together these used 59 vCPU-minutes."]}}